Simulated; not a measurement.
{"formula": "Zn2SnS4", "space_group": "I-42m", "property": "Seebeck coefficient against doping and temperature", "of": {"carriers": "holes"}, "method": {"name": "Boltzmann equation at a constant relaxation time, on r²SCAN's bands with spin–orbit coupling", "program": "The DFT code and BoltzTraP2 26.3.1", "known_error": "In our only tests with gaps over 1 eV in r²SCAN, on three oxides and TiCoSb, whose gaps reach 2.2 eV, it fell short of all 14 measured coefficients, typically by a third."}, "notes": ["BoltzTraP2 interpolated the bands from 188 k-points that symmetry leaves distinct, and misses further points near the edges by about 1 meV.", "Each mass is that of one parabolic band with as many holes and the same conductivity or Seebeck coefficient.", "The values without an axis are for grains of all orientations side by side.", "While one sign of carrier conducts, the coefficient depends on how the relaxation time changes with energy, and not on its length. The second set of values has scattering in proportion to the density of states, which in doped crystals missed measurements by more, nearly always falling short, and sometimes had the wrong sign.", "Doping only moves the Fermi level in the static crystal's bands, which is crude at 10²¹ per cm³. Phonon drag and polarons are left out, and whether the crystal can be so doped or so heated isn't calculated.", "The remaining notes are on the crystal's structure and ground state.", "The gap in r²SCAN is typically 20 to 30% too narrow, by our tests."], "caution": "Some of these results are doubtful; see the notes after them.", "values": {"net_doping_per_cm3": [1e+18, 1e+19, 1e+20, 1e+21], "seebeck_coefficient_microvolt_per_K": {"300 K": [606, 410, 231, 91], "600 K": [724, 526, 331, 154], "900 K": [779, 581, 384, 195]}, "seebeck_coefficient_with_scattering_by_density_of_states_microvolt_per_K": {"300 K": [469, 278, 131, 51], "600 K": [622, 425, 239, 92], "900 K": [696, 498, 304, 131]}, "seebeck_coefficient_by_axis_microvolt_per_K": {"a": {"300 K": [608, 412, 231, 91], "600 K": [724, 526, 331, 153], "900 K": [778, 579, 382, 193]}, "c": {"300 K": [600, 406, 230, 91], "600 K": [725, 527, 332, 157], "900 K": [782, 583, 386, 198]}}, "conductivity_over_relaxation_time_1e18_per_ohm_m_s": {"300 K": [0.027, 0.27, 2.6, 25], "600 K": [0.025, 0.25, 2.5, 24], "900 K": [0.022, 0.22, 2.2, 21]}, "conductivity_over_relaxation_time_by_axis_1e18_per_ohm_m_s": {"a": {"300 K": [0.027, 0.27, 2.6, 25], "600 K": [0.025, 0.25, 2.5, 23], "900 K": [0.022, 0.22, 2.2, 21]}, "c": {"300 K": [0.028, 0.28, 2.7, 26], "600 K": [0.025, 0.25, 2.5, 24], "900 K": [0.023, 0.23, 2.3, 22]}}, "fermi_level_below_the_valence_band_top_eV": {"300 K": [-0.1, -0.04, 0.03, 0.14], "600 K": [-0.28, -0.16, -0.04, 0.12], "900 K": [-0.49, -0.31, -0.13, 0.08]}, "conductivity_mass_in_electron_masses": {"300 K": [1.0, 1.0, 1.1, 1.1], "600 K": [1.1, 1.1, 1.1, 1.2], "900 K": [1.3, 1.3, 1.3, 1.3]}, "seebeck_mass_in_electron_masses": {"300 K": [2.4, 2.4, 2.7, 3.2], "600 K": [3.0, 3.0, 3.0, 3.2], "900 K": [3.0, 3.0, 3.1, 3.1]}, "highest_power_factor_over_relaxation_time_1e10_W_per_m_K2_s": {"300 K": 21, "600 K": 56, "900 K": 80}, "doping_at_that_power_factor_per_cm3": {"300 K": 7e+20, "600 K": 1e+21, "900 K": 1e+21}, "seebeck_coefficient_at_that_power_factor_microvolt_per_K": {"300 K": 111, "600 K": 154, "900 K": 195}, "gap_of_these_bands_eV": 2.17}, "structure": {"cell": {"a": 5.428, "c": 10.711}, "sites": [["Zn", "4d", 0, 0.5, 0.25], ["Sn", "2a", 0, 0, 0], ["S", "8i", 0.2385, 0.2385, 0.3752]], "relaxed_in": "r²SCAN", "starting_structure": "a calculated one, made by putting other elements into a structure from the Materials Project or the Crystallography Open Database and relaxing it with the learned potential PET-OMat"}, "ground_state": {"method": "r²SCAN", "program": "dft", "energy_above_hull_meV_per_atom": 42, "magnetic_order": "none"}, "notes_on_the_results": {"notes": ["The bands have a gap of 2.17 eV, against a gap of 2.18 eV without spin–orbit coupling.", "Within 0.3 eV of their top, the valence bands have maxima at Γ (one valley), at Γ (one valley, 0.04 eV lower) and at Γ (one valley, 0.10 eV lower).", "The highest power factor is sought among the dopings of 10¹⁷ to 10²¹ per cm³ that give the coefficient the carriers' own sign, and leave the Fermi level within 0.5 eV of the gap. At 600 and 900 K it is still rising at one of those limits."]}, "run_times": {"this_property": ["r²SCAN+SOC single point with band energies, 3 runs (7 atoms, 75 k-points): from 11 s (bands at 30 k-points) to 23 s (bands at 90 k-points) on 16 vCPUs (Intel Xeon), summing to 51 s.", "BoltzTraP2, band interpolation and Boltzmann transport (7 atoms, 12 bands, 188 irreducible k-points): 5 s on 4 vCPUs (AMD EPYC).", "BoltzTraP2, band interpolation and search for valleys (7 atoms, 12 bands, 188 irreducible k-points): 3 s on 4 vCPUs (AMD EPYC).", "Together these used 14 vCPU-minutes."]}}